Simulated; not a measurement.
{"formula": "GdPt", "space_group": "Pnma", "property": "relaxed structure and ground state", "method": {"name": "vdW-DF-cx", "program": "VASP 6.6.1", "in_general": "The crystal is relaxed with density functional theory in VASP, a plane-wave PAW code, using vdW-DF-cx, a nonlocal van der Waals functional, with spin. DFT starts from a learned potential's guess (PET-MAD or PET-OMat) where that lies near the starting structure, and from the starting structure too where the guess goes far. A few collinear magnetic orders are tried wherever a moment survives, and the relaxation keeps the starting symmetry unless such an order lowers it. All this is at 0 K, for perfectly ordered crystals, without zero-point energy, spin–orbit coupling or a Hubbard U. VASP gives the energies, forces and stresses, and our own optimiser moves the atoms and the cell, with the stress corrected for the finite cutoff."}, "caution": "Some of these results are doubtful; see the notes after them.", "values": {"volume_Å3_per_atom": 22.01, "density_g_per_cm3": 13.29, "formation_energy_eV_per_atom": -1.213, "band_gap_eV": 0.0, "magnetic_order": "ferromagnetic", "net_spin_moment_μB_per_formula_unit": 7.14, "largest_atomic_spin_moment_μB": 6.96}, "structure": {"cell": {"a": 7.05, "b": 4.484, "c": 5.571}, "sites": [["Gd", "4c", 0.1824, 0.25, 0.1427], ["Pt", "4c", 0.0439, 0.25, 0.6564]], "relaxed_in": "vdW-DF-cx", "starting_structure": "a measured one from the Crystallography Open Database", "before_relaxation": {"space_group": "Pnma", "cell": {"a": 7.164, "b": 4.458, "c": 5.574}, "sites": [["Gd", "4c", 0.185, 0.25, 0.144], ["Pt", "4c", 0.04, 0.25, 0.653]]}}, "measured": ["Measured at an unlisted temperature: a = 7.164 Å, b = 4.458 Å and c = 5.574 Å (Acta Crystallographica 14, 946, 1961; COD 2310168). The relaxed volume is 1.1% smaller. In the measured cell, the relaxed fractional coordinates put every atom within 0.04 Å of its measured place."], "notes_on_the_results": {"notes": ["Relaxed GdPt: space group Pnma, 8 atoms in the primitive cell, 22.01 Å³ per atom, 13.29 g/cm³", "Neighbours: Gd has 7 Pt at 2.88 to 3.04 Å and 8 Gd (4 at 3.70, 2 at 3.72 and 2 at 3.76 Å). Pt has 7 Gd at 2.88 to 3.04 Å and 2 Pt at 2.91 Å.", "Formation energy: −1.213 eV per atom, from hcp Gd (space group P6_3/mmc, antiferromagnetic in vdW-DF-cx, unlike the real metal) and fcc Pt (space group Fm-3m).", "Magnetism: undecided, since the lowest states are too close to rank with confidence. One has opposed spins and no net moment, and the results here are for another, which is ferromagnetic, with a net moment of 7.14 μB per formula unit (μ₀M = 1.889 T). The moments within atomic spheres, whose radii are about 0.4 of each atom's shortest bond and so grow with it, are Gd 6.96 μB.", "This is the lowest state found from 13 collinear starts. On the structure relaxed from parallel spins, rougher runs with fewer k-points give the states these energies in meV per Gd, by the share of Gd–Gd pairs that are opposed: half at 3.70 Å, all at 3.72 Å and none at 5.57 Å, −0.9; half at 3.70 Å, all at 3.72 Å and all at 5.57 Å, −0.4; parallel, 0; half at 3.70 Å, half at 3.72 Å and none at 5.57 Å, 0.0; all at 3.70 Å, all at 3.72 Å and none at 5.57 Å, +2.4. With the full k-points, and relaxed only where that promised a gain, the best other state lies 0.4 meV per Gd higher. The list leaves out further states, from +1.5 up.", "Band gap (vdW-DF-cx): none, so it is a metal. The density of states at the Fermi level, averaged over about 0.1 eV, is 0.62 per eV per atom. Its spin polarisation is 3%, in favour of the minority spin."]}, "run_times": {"this_calculation": ["VASP, vdW-DF-cx single point, 12 runs (8 atoms, spin-polarised): from 48 s (24 k-points, light settings) to 7.4 min (240 k-points) on 16 vCPUs, summing to 36 min.", "VASP, vdW-DF-cx single point, 9 runs (16 atoms, spin-polarised): from 3.4 min (72 k-points, light settings) to 9.9 min (120 k-points) on 32 vCPUs, summing to 52 min.", "The learned potential PET-OMat, finite-difference Hessian to precondition DFT's relaxation (8 atoms): 12 s on 4 vCPUs (AMD EPYC).", "VASP, vdW-DF-cx relaxation (8 atoms, 120 k-points, spin-polarised, 4 steps): 13 min on 16 vCPUs (AMD EPYC).", "VASP, vdW-DF-cx single point with band energies (8 atoms, 240 k-points, bands at 150 k-points, spin-polarised): 6.8 min on 16 vCPUs (AMD EPYC).", "Together these used 43 vCPU-hours."]}}